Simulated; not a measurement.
{"step": "Si2Cl6* → SiCl2SiCl3* + Cl*", "covered_by": "Ni*, 24 in the cell, or 22.9 a nm²", "face": "δ-Ni₂Si(100)", "about": "Part of a network of reactions for the thermal atomic layer deposition of Ni2Si on itself. The slab was cut from the crystal at rev-vdW-DF2's lattice (a = 5.016, b = 3.715, c = 7.040 Å), and is 6.9 Å thick, with its lowest 44% of atoms held and Ni outermost. In rev-vdW-DF2 it had the lowest surface energy, by only 1 to 3%, of 57 endings of 9 low-index faces that aren't polar, each in its smallest cell, at chemical potentials midway between those of the film's equilibria with its two neighbouring solids. In rev-vdW-DF2's tests of this slab with Cl, CO and an adatom, a finer k-mesh than the energies' moved an energy of adsorption by up to 0.007 eV (0.5%), a wider cell (where the site was the same) by 0.009 eV (0.7%), and more held layers by 0.07 eV (5.0%), where the percentages are of those energies' mean size. The film is taken to be this form of the crystal, though it may grow in another, or be amorphous.", "method": "Plane-wave PAW DFT in our DFT code. rev-vdW-DF2 made the structures and vibrations, from starts that learned potentials proposed, and r²SCAN+rVV10, optB88-vdW and RPBE are single points on those structures. optB88-vdW is close kin to rev-vdW-DF2, so their agreement shows little. RPBE has no dispersion, so it binds large fragments too weakly, to the slab and to each other. A star marks what is adsorbed. Energies are electronic, with no zero-point energy unless they say so. PET-MAD ran with D3 dispersion. The slab is Ni48Si24, with its lowest 32 atoms held, in a cell of 1.05 nm² by 27.5 Å, with a dipole correction. Its k-mesh is 2×2 shifted for structures and 3×3 for energies, which are extrapolated from a Gaussian smearing of 0.2 eV. Each energy had a search for lower electronic states. rev-vdW-DF2's also tested for a magnet, and the other methods have spin only where it found one. In a bond or a structure the slab's atoms are marked (s) and the layer's (l), and z is from the slab's highest atom under the layer alone. Atoms count as bonded within 1.22 times the sum of their covalent radii plus 0.1 Å, and hollows of different stacking aren't told apart. Wavenumbers are with the slab held still, so by the reduced mass the stretch of a bond to one of its atoms is too low, by up to about half where that atom is much the lighter. The layer is held still too, so the stretch of a heavy atom's bond to one of its light atoms can be several times too low. The layer serves as the surface. Its atoms stay near their places in the lowest arrangement found in which all touch the slab, and none of the slab's moves by over about 1.8 Å. Each energy is taken against that layer alone. Whatever the equation names is added to the whole layer. Whether such a layer would form, or last at a process's temperature, isn't tested here. Each reactant and product is at its lowest found, in a cell of its own with the whole layer. But Si2Cl6* was sought by landing the free molecule, so a lower form may lie behind a barrier. A path may pass through such a form, and the values still count from the given one.", "the_layer_alone_in_rev-vdW-DF2": {"copies_by_their_bonds": {"Ni to 1 Ni": 8, "Ni to 3 Ni and 2 Si": 4, "Ni to 3 Ni": 4, "Ni to 1 Ni and 1 Si": 4, "Ni to 4 Ni and 1 Si": 4}, "contacts_of_bonding_length_between_copies": {"Ni–Ni": 72}}, "search": "The learned potential PET-MAD began 18 scans and 40 guesses with the bonds half made, and refined the lowest. DFT tried 2 of its lowest paths, and a lower one may exist. Moves between sites are taken to be faster than the step.", "known_errors": ["Against 15 barriers of small molecules on Ru, Rh, Ir and NiAl, derived from measurements (three are those of functionals that match molecular beams, one of them RPBE), the mean absolute error was 0.41 eV (46% of the mean size) in rev-vdW-DF2, 0.50 (55%) in r²SCAN+rVV10, 0.35 (39%) in optB88-vdW and 0.16 (18%) in RPBE. On average rev-vdW-DF2 put the 7 from the gas 0.56 eV (77%) too low, the 5 splittings on the surface 0.29 eV (31%) too low and the 3 recombinations 0.28 eV (22%) too high. In rev-vdW-DF2, 29 differences between them of over 0.2 eV (0.87 on average) were 58% off, and 86% had the right sign. So rev-vdW-DF2 missed our pass mark (0.2 eV and 25%, with differences under 50% off and 85% right in sign). RPBE met it. Trends between faces are barely tested. No measured case had a halogen, a precursor or a large ligand, or was on Mo or a silicide.", "That check is of clean faces. Among spectators only two values were checked, water's binding among O on Ru and CO's barrier to burning among O on Rh (with 0.44 of a layer, against the measured 0.5), and the mean absolute error was 0.18 eV (20% of the mean size) in rev-vdW-DF2, 0.33 (37%) in r²SCAN+rVV10, 0.18 (21%) in optB88-vdW and 0.27 (30%) in RPBE. These are too few for a pass.", "A lower arrangement may exist. A fragment that is no step's reactant has seldom had such a start.", "Of 161 random states and tops on covered faces, a search twice as long from another seed found one lower by over 0.1 eV for 29 (18%), by 1.12 eV at most, and only a higher one for 25. It found one for 1 of the 2 that had none.", "In 14 random cases with no spin in the narrower cells, VASP's r²SCAN+rVV10 gave the saddles' heights over their two ends within 0.008 eV of this program's on average (1.0% of their mean size), and 0.04 eV at worst."], "outcome": "The top is a saddle that was converged on DFT's forces, with a negative curvature along its mode. DFT relaxations from its two sides gave the structures before and after it. Those could stop at 0.05 eV/Å, so either may be a shelf and no true minimum. The saddle's mode hardly changes the reacting Si–Cl distance, so it's mainly another motion, such as a turn, a slide or an approach to the slab.", "top_above_the_reactants_eV": {"covered": {"rev-vdW-DF2": 0.02, "r²SCAN+rVV10": 0.06, "optB88-vdW": 0.05, "RPBE": 0.1, "range": "0.08 eV, of values near zero (0.04 eV without RPBE)"}, "clean": {"rev-vdW-DF2": 0.27, "r²SCAN+rVV10": 0.32, "optB88-vdW": 0.31, "RPBE": 0.45}}, "top_above_the_free_molecule_eV": {"covered": {"rev-vdW-DF2": -1.18, "r²SCAN+rVV10": -1.48, "optB88-vdW": -1.26, "RPBE": 0.62, "range": "2.10 eV, 185% of their mean size (0.30 eV without RPBE)", "signs": "differ, but only by RPBE's"}, "clean": {"rev-vdW-DF2": -0.83, "r²SCAN+rVV10": -1.02, "optB88-vdW": -0.88, "RPBE": 0.71}}, "rise_of_the_top_from_the_clean_face_eV": {"rev-vdW-DF2": -0.35, "r²SCAN+rVV10": -0.46, "optB88-vdW": -0.38, "RPBE": -0.09, "range": "0.37 eV, 116% of their mean size (0.11 eV without RPBE)", "signs": "agree"}, "rates": {"about": "By transition-state theory, at kT/h over the highest in free energy of the top and the two sides, with no tunnelling, diffusion or count of equivalent paths. Where two fragments meet, a constant is per site, and is to be multiplied by both coverages. The adsorbate's atoms vibrate harmonically on a rigid slab, with imaginary modes and those under 50 cm⁻¹ raised to that, which understates the entropy of what is loosely bound. They leave out the layer's own vibrations and the entropy of its arrangements. The products apart have no energy here, so no rise to them is counted.", "°C": [200, 300, 400], "forward": {"rev-vdW-DF2_zero_point_change_to_the_top_eV": -0.01, "rev-vdW-DF2_prefactor_over_the_top_at_300_°C_per_s": "1.5e+12", "log10_rate_constant_per_s": {"rev-vdW-DF2": [12.0, 12.0, 12.1], "r²SCAN+rVV10": [11.6, 11.7, 11.8], "optB88-vdW": [11.7, 11.8, 11.9], "RPBE": [11.2, 11.4, 11.5], "range": [0.8, 0.6, 0.6], "range_without_RPBE": [0.4, 0.3, 0.3]}}, "from_the_gas": {"about": "Of an ideal gas that is trapped at every collision, and then either leaves or takes this step, on 15 sites a nm².", "collisions_per_site_and_s_at_10_Pa": [4900.0, 4500.0, 4100.0], "log10_chance_per_collision": {"rev-vdW-DF2": [0.0, 0.0, 0.0], "r²SCAN+rVV10": [0.0, 0.0, 0.0], "optB88-vdW": [0.0, 0.0, 0.0], "RPBE": [-12.4, -11.0, -10.0], "range": [12.4, 11.0, 10.0], "range_without_RPBE": [0.0, 0.0, 0.0]}}}, "in_rev-vdW-DF2": {"apart": {"Si2Cl6*": "Cl to 1 Ni (×4)", "Cl*": "Cl to 2 Ni"}, "along_the_path": {"before": {"eV_against_the_top_on_the_structures_mesh": -0.02, "parting_Si2–Cl4_Å": 2.08, "bonded": "Cl to 1 Ni (×4)"}, "top": {"eV_against_the_top_on_the_structures_mesh": 0.0, "parting_Si2–Cl4_Å": 2.08, "bonded": "Cl to 1 Ni (×4)"}, "after": {"eV_against_the_top_on_the_structures_mesh": -2.09, "parting_Si2–Cl4_Å": 3.52, "bonded": "Si to 2 Ni; Cl to 1 Ni (×3); Cl to 2 Ni"}}, "at_the_top": {"bonds_to_the_slab_Å": {"Cl3–Ni(l)": [2.3], "Cl4–Ni(l)": [2.3], "Cl7–Ni(l)": [2.33], "Cl8–Ni(l)": [2.3]}, "own_bonds_Å": {"Cl1–Si2": 2.07, "Si2–Cl3": 2.1, "Si2–Cl4": 2.08, "Si2–Si5": 2.37, "Si5–Cl6": 2.05, "Si5–Cl7": 2.09, "Si5–Cl8": 2.08}, "bader_charge_e": -0.15, "bader_charges_e": {"Cl1": -0.71, "Si2": 2.03, "Cl3": -0.7, "Cl4": -0.71, "Si5": 2.05, "Cl6": -0.71, "Cl7": -0.7, "Cl8": -0.7}, "work_function_eV": {"the_layer_alone": 4.95, "with_it": 4.29}, "moment_of_the_cell_μB": {"the_layer_alone": 10.81, "with_it": 9.72}, "wavenumbers_cm-1": "55i 22 34 38 57 65 75 87 97 111 123 144 160 177 187 201 208 289 396 491 503 511 536 550", "structure_Å": "Cl1 0.00 0.00 7.08; Si2 -0.64 0.27 5.13; Cl3 1.13 0.89 4.18; Cl4 -1.36 -1.61 4.61; Si5 -2.28 1.97 5.27; Cl6 -2.49 2.53 7.24; Cl7 -1.74 3.70 4.24; Cl8 -4.16 1.34 4.64; Ni(l) 0.46 0.83 1.98; Ni(l) -1.25 -0.91 2.42; Ni(l) -2.18 3.34 1.98; Ni(l) -3.87 1.55 2.37"}}, "notes": ["Si2Cl6* is taken as it lands from the gas, with no full bond from its Si to the slab. A form with one may be much lower, and may be the one in which it lands on another face.", "On the clean face, the saddle's mode hardly changes the reacting Cl–Si distance, so it's mainly another motion, such as a turn, a slide or an approach to the slab.", "In RPBE the reactant lies above the free molecule at this structure, so barriers and rates from that state mean little there."], "doubts": ["Some of these results are doubtful; see the notes after them."], "notes_on_the_results": {"doubts": ["Si2Cl6* has a moment in r²SCAN+rVV10 that differs from rev-vdW-DF2's by over 2 μB, so that energy may include the slab's own magnetism.", "Cl* has a moment in r²SCAN+rVV10 that differs from rev-vdW-DF2's by over 2 μB, so that energy may include the slab's own magnetism.", "The top has a moment in r²SCAN+rVV10 that differs from rev-vdW-DF2's by over 2 μB, so that energy may include the slab's own magnetism.", "The layer alone has a moment in r²SCAN+rVV10 that differs from rev-vdW-DF2's by over 2 μB, so that energy may include the slab's own magnetism."]}, "run_times": ["a search for a fragment's layers with the learned potential PET-MAD (97 atoms): 2,556 s on 16 vCPUs (AMD EPYC).", "anneals by molecular dynamics, and relaxations with a learned potential, and not DFT (96 atoms): 114 s on one shared H100.", "relaxations with a learned potential, and not DFT (96 atoms): 1 s on one shared H100.", "rev-vdW-DF2 relaxation of a slab in our DFT code, 4 runs (96 atoms): 242 to 462 s each on 16 vCPUs (AMD EPYC).", "rev-vdW-DF2 single point on a slab in our DFT code, with a search for lower electronic states, 3 runs (96 atoms): 281 to 377 s each on 16 vCPUs (AMD EPYC, Intel Xeon).", "a search for a fragment's poses with the learned potential PET-MAD (104 atoms): 1,275 s on 16 vCPUs (AMD EPYC).", "a search for a step's saddles with the learned potential PET-MAD (104 atoms): 2,360 s on 16 vCPUs (Intel Xeon).", "rev-vdW-DF2 search for a saddle and its ends in our DFT code, with the learned potential PET-MAD choosing the steps (104 atoms): 6,059 s on 16 vCPUs (Intel Xeon).", "r²SCAN+rVV10 single point on a slab in our DFT code, with a search for lower electronic states (96 atoms): 3,176 s on 16 vCPUs (Intel Xeon).", "optB88-vdW single point on a slab in our DFT code, with a search for lower electronic states (96 atoms): 814 s on 16 vCPUs (Intel Xeon).", "RPBE single point on a slab in our DFT code, with a search for lower electronic states (96 atoms): 301 s on 16 vCPUs (Intel Xeon).", "rev-vdW-DF2 single point on a slab in our DFT code, with a search for lower electronic states (104 atoms): 255 s on 32 vCPUs (AMD EPYC).", "r²SCAN+rVV10 single point on a slab in our DFT code, with a search for lower electronic states (104 atoms): 480 s on 32 vCPUs (AMD EPYC).", "optB88-vdW single point on a slab in our DFT code, with a search for lower electronic states (104 atoms): 251 s on 32 vCPUs (AMD EPYC).", "RPBE single point on a slab in our DFT code, with a search for lower electronic states (104 atoms): 145 s on 32 vCPUs (AMD EPYC).", "rev-vdW-DF2 force constants of an adsorbate by finite differences in our DFT code, 2 runs (104 atoms): 1,024 to 2,289 s each on 16 vCPUs (AMD EPYC, Intel Xeon)."]}